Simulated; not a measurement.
{"title": "A matched pair for the selective deposition of Ru: Ru(EtCp)₂, with SiMe₃(NMe₂) as the inhibitor, on Ru(0001) and on fluorinated Si₃N₄", "precursor": "Ru(EtCp)₂ [bis(ethylcyclopentadienyl)ruthenium]", "inhibitor": "SiMe₃(NMe₂) [(dimethylamino)trimethylsilane]", "co-reactant": "H₂ [hydrogen]", "series": ["Selective deposition: Ru(EtCp)₂ [bis(ethylcyclopentadienyl)ruthenium], after SiMe₃(NMe₂) [(dimethylamino)trimethylsilane], on two surfaces. The first is bare Ru(0001), and the second is each member in turn"], "method": "Plane-wave PAW DFT, on periodic slabs. Learned potentials quenched any glass and proposed the poses and paths, and r²SCAN+rVV10 refined the lowest, so it gives the structures, bond lengths and charges. The other functionals' energies are single points on those structures, with hybrids only where the slab has a gap. A lower pose or path may exist, and only a few sorts of first reaction were searched. On a layer those were up to three sorts at what is left of the surface, and one attack on the inhibitor.", "known_errors": "Such calculations failed our test of whether they predict a measured selectivity. A kinetic rule, which we fixed beforehand, turned their energies into a call of growth on one surface, on the other, or with no selectivity. It was right for 22 of 50 published cases (44%), where always saying “no selectivity” is right for 25. Of the 25 selective cases it got 6 and had 3 backwards, and it called 9 of the other 25 selective. Where all the functionals agreed it was right for 19 of 38. On 24 further cases it got 11, as does that same guess. This tests the slabs, the energies and that rule together, and says nothing of any one energy's accuracy. The simpler comparisons of rates that are given here weren't tested themselves, and neither they nor the methods' agreement should be read as a forecast of whether or where a film grows. Each surface is one small, ideal patch, which is taken to stay as it is. A rate is that of the most reactive site that was found, however scarce, so a face with few such sites can seem as reactive as one with many. Steps, grain boundaries, dirt, later reactions, the precursor's decomposition in the gas and the growth of nuclei are left out, so a ratio of first steps' rates isn't a film's selectivity. This method's transition states missed our check against measurements: r²SCAN+rVV10 put 18 of 19, mostly of small molecules on silicon and metals, lower against the gas than experiments do, and was off by 0.38 eV on average (76% of their mean size, or 3.7 decades in a rate at 250 °C), and rev-vdW-DF2 by 0.30 eV (59%). A second check judged r²SCAN+rVV10's mean errors by pass marks that we fixed beforehand. Its measurements are mostly of small molecules, and its desorptions mostly of weakly bound ones, near 200 K. The 55 free-energy barriers to desorption from metals were 22% off, mostly too high, which passes, but is no better than guessing one value for all (rev-vdW-DF2 was 30% off, mostly too low, and misses). Without Au and Ag r²SCAN+rVV10's error is 32%, which would miss. The 31 on bare oxides and graphite were 18% off, which passes (rev-vdW-DF2 was 29% off, and misses). The 20 prefactors of desorption were 1.5 decades off, mostly too high, which only just passes, but is no better than guessing one value for all. The 16 free-energy barriers to a first reaction on metals were 26% off, mostly too low, which misses (rev-vdW-DF2 was 26% off, mostly too low, and misses). The 14 free-energy barriers to a layer's decomposition on metals were 51% off, mostly too high, which misses, and is no better than guessing one value for all (rev-vdW-DF2 was 50% off, and misses). The worst was four times too high, in a perfect layer that left its fragments no free site, and 3 more layers gave no value. The 10 chances that a precursor reacts at a collision were 4.2 decades off, too high in 8, which misses, and is no better than guessing one value for all (rev-vdW-DF2 was 4.0 decades off, too high in 8, and misses). About half of those references are our estimates from the dose that saturates a face, whereas the calculation is for its best site. The 12 chances that H₂ or CH₄ reacts at a collision with a metal were 1.6 decades off, too high in 12, which passes (rev-vdW-DF2 was 1.0 decades off, too high in 10, and passes). The 43 full layers' densities were 27% off, which misses. On metals the outcome was right for 42 of 43 molecules that react on heating, and 18 of 27 that leave whole, which misses. Another 5 of its slowest cases hadn't ended. No rate was checked for a precursor of Mo, Ru or Hf, on a native oxide, or for any precursor on a layer. The fluorinated Si₃N₄ slab isn't in its lowest form. The values here count from the slab as it was prepared, unless they say otherwise.", "definitions": "Energies are electronic ones, in eV, with no zero-point term. A binding energy, a top and a reaction energy count from the surface and the molecule apart, and are negative where they lie lower. A reaction's top is its highest saddle, or what stands in for one, and its products may lie higher still. Its barrier is that top above the whole molecule's bound state, as it's given. No barrier was searched between that state and the gas or a path's start, so the desorption barrier is taken as the binding's size. A reaction's values are those of the site where its path was followed, and its product may lie lower at another. A table of the fastest reaction's rates takes each method's own fastest at each temperature. But on a layer each reaction's way in from the gas was followed too, and gives the top where it's the harder step. A layer's loss counts from the intact layer, with any co-reactant apart. It's that of one of the better-held molecules, so a weaker one may go sooner, and the last ones later. A method that has no value for it is given r²SCAN+rVV10's in the fates. Those and the uptakes are a freshly dosed layer's, before any co-reactant. A star marks what is bound to the surface, and ·H a molecule or ligand that has taken up a hydrogen.", "rates": {"about": "Rates are by transition-state theory, from each named method's energies on r²SCAN+rVV10's structures, with a value for each temperature. The spread is the range of the methods' logarithms. rev-vdW-DF2 and optB88-vdW are close kin, so their agreement shows little. Gases are ideal, with their translation, rigid rotation, symmetry number and spin. Calculated vibrations are r²SCAN+rVV10's harmonic ones, of the whole molecule and of the surface's light atoms that it engages. A small imaginary one counts as real, and any under 50 cm⁻¹ is raised to that. Estimated vibrations come from a rule of ours, which turns a gas's rigid motions into soft vibrations and is fitted to calculated ones, so their prefactors are only typical ones. On 919 calculated states, most of them outside that fit, it misses the free energy's thermal part by 12% on average (about 13-fold in a rate at 280 °C), and by far more with bulky ligands, so it's shifted to match a like calculated state where there is one. For a bulky precursor that is bonded or reacting on an insulator's layer, that shift instead comes from fits of ours to how tightly its structure is held, made on about 4,000 calculated states. With each face left out in turn, they miss those states' thermal part by 5% on average (about threefold in a rate at 250 °C). They're less sure in the most crowded states, and at a top that is no saddle. On a conductor's layer the same fits are used, and are less sure, since they were made on insulators. They're corrected there by half of their mean miss on the clean face, for that precursor or else for others. Every site is taken to cover 0.2 nm², to match the calculated one, to ignore its neighbours and to trap each molecule that strikes it while it's empty. Desorption follows from that by detailed balance. “At once” marks a constant over kT/h, about 10¹³ s⁻¹, where this theory fails and no spread is given. A reaction's rate is how fast an unreacted site is converted for good, if that were its only reaction. A product can fall back until its by-product leaves, or until a further step uses it up, which is assumed to take a second. Only the time that a site spends unreacted is counted, so a rate can exceed that step's. A layer's group that leaves as a molecule counts as lost only once it's in the gas. An H atom that splits off an arriving molecule on a metal is assumed not to return. The rate includes the wait for a molecule, so it can't exceed the collisions, and methods that all reach that limit may still differ on the barrier. Tunnelling, other conformers and a weakly bound molecule's free gliding are left out, so the spread isn't the whole error. These are single steps on an ideal face, and not rates of growth.", "celsius": [150, 250, 350], "pressures_Pa": {"precursor": 10, "inhibitor": 100, "co-reactant": 100}}, "surfaces": {"Ru(0001)": {"is": "bare Ru(0001)", "work_function_eV": {"r²SCAN+rVV10": 5.15}}, "fluorinated Si₃N₄": {"is": "amorphous Si₃N₄ with 4.3 F and 4.3 NH per nm²", "note": "This is one patch of 1.2 nm² of one glass, whose sites differ from each other and from other patches'. Its top has tetrahedra that share an edge, which may be unusually reactive.", "slab's_band_edges_from_the_vacuum_eV": {"r²SCAN+rVV10": {"highest_filled": -6.24, "lowest_empty": -2.17}, "HSE06-D3(BJ)": {"highest_filled": -6.92, "lowest_empty": -1.94}}}}, "precursor_on_the_clean_surfaces": {"Ru(0001)": {"cell": "1.01 nm², 64 atoms before the gas, 3×3 k-points and 510 eV", "doubts": ["Some of these results are doubtful; see the notes after them."], "whole_molecule": {"held_by": "3 bonds between its Ru and the face's Ru and 5 bonds between its C and the face's Ru", "shortest_distances_Å": {"its Ru to the face's Ru": 2.56, "its C to the face's Ru": 2.14}, "its_most_stretched_bond": "Ru–C, by 114%", "bader_charge_of_the_bound_molecule_e": -0.38, "binding_energy_eV": {"r²SCAN+rVV10": -3.15, "rev-vdW-DF2": -2.7, "optB88-vdW": -2.62, "spread": "0.53 eV (17%)"}, "vibrations": "calculated", "desorption": {"log10_prefactor_per_second_at_250_C": 18.1, "log10_rate_constant_per_second": {"r²SCAN+rVV10": [-20.3, -13.0, -8.0], "rev-vdW-DF2": [-15.0, -8.6, -4.3], "optB88-vdW": [-14.0, -7.9, -3.7], "spread": [6.3, 5.1, 4.3]}}}, "fastest_reaction_by_r²SCAN+rVV10_at_250_C": {"equation": "Ru(EtCp)₂ → C₁₄H₁₇Ru* + H*, by C–H scission", "doubts": ["Its top is the highest structure on the lowest way through all that DFT's search calculated, and may be no true saddle.", "Some of these results are doubtful; see the notes after them."], "sort": "scission of one of its C–H bonds", "lengths_at_its_top_Å": {"C–H, parting": 1.44}, "bader_charge_of_the_gas's_atoms_at_its_end_e": -0.59, "barrier_eV": {"r²SCAN+rVV10": 0.21, "rev-vdW-DF2": 0.18, "optB88-vdW": 0.22, "spread": "0.04 eV (19%)"}, "reaction_energy_eV": {"r²SCAN+rVV10": -3.94, "rev-vdW-DF2": -3.44, "optB88-vdW": -3.31, "spread": "0.63 eV (16%)"}, "vibrations": "calculated", "log10_prefactor_per_second_at_250_C": 13.0, "notes_on_the_results": {"doubts": ["An approximate top stands in for its transition state, so its rate is rough.", "On its path the molecule comes near its periodic image, so the values include that contact."]}}, "log10_rate_of_the_fastest_reaction_per_site_per_second": {"r²SCAN+rVV10": [4.2, 4.1, 4.1], "rev-vdW-DF2": [4.2, 4.1, 4.1], "optB88-vdW": [4.2, 4.1, 4.1], "spread": [0.0, 0.0, 0.0]}, "other_reactions": [{"equation": "Ru(EtCp)₂ → Ru(EtCp)* + EtCp*", "no_result": "DFT followed it, but its top, its product or its rate was unsound, so its values are left out. As calculated it wasn't clearly faster than those that are given, though it might be."}], "notes_on_the_results": {"doubts": ["The bound molecule comes within 2.3 Å of its periodic image, so its energy includes that contact.", "The bound molecule has a bond far longer than in the gas (Ru–C, by 114%), so it's only loosely called whole. Its binding, and the barriers that count from it, are those of a molecule that has already opened or partly come apart."]}}, "fluorinated Si₃N₄": {"cell": "1.16 nm², 95 atoms before the gas, 1×1 k-points and 570 eV", "doubts": ["Some of these results are doubtful; see the notes after them."], "whole_molecule": {"held_by": "no bond or hydrogen bond, going by distances", "shortest_distances_Å": {"its H to the face's F": 2.35}, "bader_charge_of_the_bound_molecule_e": 0.03, "binding_energy_eV": {"r²SCAN+rVV10": -0.87, "rev-vdW-DF2": -0.76, "optB88-vdW": -1.07, "HSE06-D3(BJ)": -1.0, "ωB97M-V": -0.98, "spread": "0.31 eV (36%)"}, "vibrations": "calculated", "desorption": {"log10_prefactor_per_second_at_250_C": 17.3, "log10_rate_constant_per_second": {"r²SCAN+rVV10": [8.2, 10.0, 11.1], "rev-vdW-DF2": [9.5, 11.0, 12.0], "optB88-vdW": [5.8, 8.0, 9.5], "HSE06-D3(BJ)": [6.7, 8.8, 10.1], "ωB97M-V": [6.9, 8.9, 10.2], "spread": [3.7, 3.0, 2.5]}}}, "fastest_reaction_by_r²SCAN+rVV10_at_250_C": {"equation": "N–H* + Ru(EtCp)₂ → N–Ru(EtCp)* + EtCpH", "sort": "exchange of its EtCp with the face's N–H", "lengths_at_its_top_Å": {"N–H, parting": 1.38, "H–C, forming": 1.33, "Ru–N, forming": 2.18}, "barrier_eV": {"r²SCAN+rVV10": 2.55, "rev-vdW-DF2": 2.46, "optB88-vdW": 2.45, "HSE06-D3(BJ)": 2.71, "ωB97M-V": 2.9, "spread": "0.45 eV (18%)"}, "reaction_energy_with_the_by_product_in_the_gas_eV": {"r²SCAN+rVV10": 2.42, "rev-vdW-DF2": 2.34, "optB88-vdW": 2.11, "HSE06-D3(BJ)": 2.35, "ωB97M-V": 2.48, "spread": "0.37 eV (15%)"}, "desorption_barrier_of_the_by_product_eV": {"r²SCAN+rVV10": 1.8, "rev-vdW-DF2": 1.72, "optB88-vdW": 1.8, "HSE06-D3(BJ)": 1.68, "ωB97M-V": 1.73, "spread": "0.12 eV (7%)"}, "vibrations": "calculated", "log10_prefactor_per_second_at_250_C": 12.9}, "log10_rate_of_the_fastest_reaction_per_site_per_second": {"r²SCAN+rVV10": [-22.8, -17.8, -14.3], "rev-vdW-DF2": [-22.2, -17.2, -14.0], "optB88-vdW": [-19.1, -14.8, -11.8], "HSE06-D3(BJ)": [-22.4, -17.3, -14.1], "ωB97M-V": [-23.9, -18.8, -15.7], "spread": [4.8, 4.0, 3.9]}, "other_reactions": [{"equation": "Ru(EtCp)₂ → Ru(EtCp)* + EtCp*, opening one of the face's Si–N bonds", "r²SCAN+rVV10": {"reaction_energy_eV": 1.86}, "notes_on_the_results": {"doubts": ["At 250 °C its product mostly falls back."]}}], "notes_on_the_results": {"doubts": ["The bound molecule comes within 2.4 Å of its periodic image, so its energy includes that contact."]}}}, "inhibitor_on_the_clean_surfaces": {"Ru(0001)": {"cell": "1.01 nm², 64 atoms before the gas, 3×3 k-points and 510 eV", "whole_molecule": {"held_by": "1 bond between its N and the face's Ru", "shortest_distances_Å": {"its N to the face's Ru": 2.35}, "its_most_stretched_bond": "Si–N, by 5%", "bader_charge_of_the_bound_molecule_e": 0.03, "binding_energy_eV": {"r²SCAN+rVV10": -1.45, "rev-vdW-DF2": -1.1, "optB88-vdW": -1.15, "spread": "0.35 eV (24%)"}, "vibrations": "calculated", "desorption": {"log10_prefactor_per_second_at_250_C": 18.7, "log10_rate_constant_per_second": {"r²SCAN+rVV10": [1.7, 5.0, 7.2], "rev-vdW-DF2": [5.9, 8.4, 10.0], "optB88-vdW": [5.3, 7.9, 9.6], "spread": [4.2, 3.4, 2.8]}}}, "fastest_reaction_by_r²SCAN+rVV10_at_250_C": {"equation": "SiMe₃(NMe₂) → C₅H₁₄NSi* + H*, by C–H scission", "doubts": ["Some of these results are doubtful; see the notes after them."], "sort": "scission of one of its C–H bonds", "lengths_at_its_top_Å": {"C–H, parting": 1.45}, "bader_charge_of_the_gas's_atoms_at_its_end_e": -0.6, "barrier_eV": {"r²SCAN+rVV10": 0.3, "rev-vdW-DF2": 0.34, "optB88-vdW": 0.47, "spread": "0.17 eV (57%)"}, "top_eV": {"r²SCAN+rVV10": -1.16, "rev-vdW-DF2": -0.77, "optB88-vdW": -0.69, "spread": "0.47 eV (41%)"}, "reaction_energy_eV": {"r²SCAN+rVV10": -2.25, "rev-vdW-DF2": -1.81, "optB88-vdW": -1.68, "spread": "0.57 eV (25%)"}, "vibrations": "calculated", "log10_prefactor_per_second_at_250_C": 12.0, "notes_on_the_results": {"doubts": ["Its reaction energy is that of a lower form of the product, to which no way was calculated."]}}, "log10_rate_of_the_fastest_reaction_per_site_per_second": {"r²SCAN+rVV10": [5.4, 5.3, 5.3], "rev-vdW-DF2": [5.4, 5.3, 5.1], "optB88-vdW": [5.4, 5.2, 4.7], "spread": [0.0, 0.1, 0.6]}, "other_reactions": [{"equation": "SiMe₃(NMe₂) → SiMe₃* + NMe₂*", "doubts": ["Some of these results are doubtful; see the notes after them."], "r²SCAN+rVV10": {"reaction_energy_eV": -2.14}, "notes_on_the_results": {"doubts": ["No path was found.", "On its path the molecule comes near its periodic image, so the values include that contact.", "Its reaction energy is that of a lower form of the product, to which no way was calculated."]}}]}, "fluorinated Si₃N₄": {"cell": "1.16 nm², 95 atoms before the gas, 1×1 k-points and 570 eV", "whole_molecule": {"held_by": "1 hydrogen bond between its N and the face's H", "shortest_distances_Å": {"its N to the face's H": 2.03}, "bader_charge_of_the_bound_molecule_e": 0.05, "binding_energy_eV": {"r²SCAN+rVV10": -0.76, "rev-vdW-DF2": -0.7, "optB88-vdW": -0.91, "HSE06-D3(BJ)": -0.85, "ωB97M-V": -0.82, "spread": "0.21 eV (28%)"}, "vibrations": "calculated", "desorption": {"log10_prefactor_per_second_at_250_C": 18.0, "log10_rate_constant_per_second": {"r²SCAN+rVV10": [10.3, 11.8, 12.8], "rev-vdW-DF2": [11.0, 12.4, "at once"], "optB88-vdW": [8.5, 10.4, 11.6], "HSE06-D3(BJ)": [9.3, 10.9, 12.1], "ωB97M-V": [9.6, 11.2, 12.3], "spread": [2.5, 2.0, null]}}}, "fastest_reaction_by_r²SCAN+rVV10_at_250_C": {"equation": "N–H* + SiMe₃(NMe₂) → N–SiMe₃* + HNMe₂", "sort": "exchange of its NMe₂ with the face's N–H", "lengths_at_its_top_Å": {"N–H, parting": 1.86, "H–N, forming": 1.04, "Si–N, forming": 2.43}, "barrier_eV": {"r²SCAN+rVV10": 1.15, "rev-vdW-DF2": 1.09, "optB88-vdW": 1.13, "HSE06-D3(BJ)": 1.16, "ωB97M-V": 1.13, "spread": "0.07 eV (6%)"}, "top_eV": {"r²SCAN+rVV10": 0.39, "rev-vdW-DF2": 0.39, "optB88-vdW": 0.22, "HSE06-D3(BJ)": 0.31, "ωB97M-V": 0.31, "spread": "0.17 eV (44%)"}, "reaction_energy_with_the_by_product_in_the_gas_eV": {"r²SCAN+rVV10": -0.49, "rev-vdW-DF2": -0.46, "optB88-vdW": -0.57, "HSE06-D3(BJ)": -0.66, "ωB97M-V": -0.55, "spread": "0.20 eV (41%)"}, "desorption_barrier_of_the_by_product_eV": {"r²SCAN+rVV10": 0.45, "rev-vdW-DF2": 0.39, "optB88-vdW": 0.55, "HSE06-D3(BJ)": 0.48, "ωB97M-V": 0.49, "spread": "0.16 eV (36%)"}, "vibrations": "calculated", "log10_prefactor_per_second_at_250_C": 11.7}, "log10_rate_of_the_fastest_reaction_per_site_per_second": {"r²SCAN+rVV10": [-7.3, -6.3, -5.5], "rev-vdW-DF2": [-7.6, -6.4, -5.5], "optB88-vdW": [-5.3, -4.7, -4.1], "HSE06-D3(BJ)": [-6.5, -5.6, -4.8], "ωB97M-V": [-6.6, -5.6, -4.9], "spread": [2.3, 1.7, 1.4]}, "other_reactions": [{"equation": "SiMe₃(NMe₂) → SiMe₃* + NMe₂*, opening one of the face's Si–N bonds", "doubts": ["Some of these results are doubtful; see the notes after them."], "r²SCAN+rVV10": {"reaction_energy_eV": -0.77}, "notes_on_the_results": {"doubts": ["At 250 °C its product mostly falls back.", "One of its bonds parts where no saddle was located, so its saddle is that of another stage."]}}]}}, "inhibitor_layers": {"Ru(0001)": {"form": "a layer of SiC₅H₁₄N from SiMe₃(NMe₂), held by C–Ru and N–Ru bonds (SiMe₃(NMe₂) → SiC₅H₁₄N* + ½ H₂)", "molecules_in_the_cell": 3, "molecules_per_nm2": 1.9, "height_Å": 5.4, "bonds_to_the_face": {"C–Ru": {"for_each_molecule": 3.0, "mean_Å": 2.33}, "N–Ru": {"for_each_molecule": 1.0, "mean_Å": 2.34}}, "share_of_the_face_hidden_from_above": 0.8, "widest_opening_from_above_Å": 1.8, "widest_opening_with_one_missing_Å": 7.6, "energy_of_adding_the_first_eV": {"r²SCAN+rVV10": -1.65, "rev-vdW-DF2": -1.35, "optB88-vdW": -1.29, "spread": "0.36 eV (22%)"}, "loss_by_heat": {"equation": "C₅H₁₄NSi* → CH₂* + C₄H₁₂NSi*", "doubts": ["Only the scission of one of each molecule's Si–C bonds was searched. Its other bonds may part far sooner.", "Some of these results are doubtful; see the notes after them."], "top_eV": {"r²SCAN+rVV10": 0.25, "rev-vdW-DF2": 0.23, "optB88-vdW": 0.3, "spread": "0.07 eV (28%)"}, "reaction_energy_eV": {"r²SCAN+rVV10": -0.73, "rev-vdW-DF2": -0.68, "optB88-vdW": -0.59, "spread": "0.14 eV (19%)"}, "vibrations": "calculated and estimated", "log10_rate_of_crossing_its_top_per_molecule_per_second": {"r²SCAN+rVV10": [10.1, 10.6, 11.0], "rev-vdW-DF2": [10.3, 10.8, 11.1], "optB88-vdW": [9.4, 10.1, 10.5], "spread": [0.9, 0.7, 0.6]}, "notes_on_the_results": {"doubts": ["By r²SCAN+rVV10 at 250 °C its product mostly falls back, so its rate of crossing is an upper limit on its decomposing by this path.", "Another proposed path, which might be lower, came to nothing in DFT.", "In C₅H₁₄NSi* → CH₂* + C₄H₁₂NSi* nothing was followed to the gas. Its products were reached by no joined path, and may still lie far above their lowest places. So the molecule may decompose nearly as fast as it crosses that top.", "Its reaction energy is that of a lower form of the product, to which no way was calculated."]}}, "loss_by_H₂": {"equation": "C₅H₁₄NSi* + H₂ → SiMe₃(NMe₂) + H*", "doubts": ["Some of these results are doubtful; see the notes after them."], "top_eV": {"r²SCAN+rVV10": -0.13, "rev-vdW-DF2": 0.01, "optB88-vdW": 0.06, "spread": "0.19 eV (146%)"}, "reaction_energy_with_the_by_product_in_the_gas_eV": {"r²SCAN+rVV10": 0.61, "rev-vdW-DF2": 0.45, "optB88-vdW": 0.54, "spread": "0.16 eV (26%)"}, "vibrations": "calculated", "log10_rate_per_molecule_per_second": {"r²SCAN+rVV10": [-1.6, 2.5, 4.5], "rev-vdW-DF2": [1.6, 3.6, 3.9], "optB88-vdW": [2.0, 3.4, 3.5], "spread": [3.6, 1.1, 1.0]}, "notes_on_the_results": {"doubts": ["Its path passes through a minimum at -1.14 eV in r²SCAN+rVV10, and its rate includes the wait there, with another state's vibrations standing in for that minimum's.", "This is of H₂'s binding. The face has rearranged under the bound molecule, in that 2 of its Ru–C and 1 of its Ru–H bonds parted. The binding includes that, and no barrier to it was searched for.", "This is of H₂'s binding. The bound molecule has a bond far longer than in the gas (H–H, by 31%), so it's only loosely called whole.", "The layer is crowded, in that its weakest molecule gains 0.4 eV less than a lone one in r²SCAN+rVV10. Any one molecule's loss can relieve that, so a fast loss may only thin the layer."]}}}, "fluorinated Si₃N₄": {"form": "a layer of SiC₃H₉ and C₂H₆N from SiMe₃(NMe₂), held by Si–N bonds, in which each molecule has opened one of the face's own bonds (SiMe₃(NMe₂) → SiC₃H₉* + C₂H₆N*)", "doubts": ["Some of these results are doubtful; see the notes after them."], "molecules_in_the_cell": 1, "molecules_per_nm2": 0.9, "height_Å": 4.2, "bonds_to_the_face_of_its_largest_fragment": {"Si–N": {"for_each_molecule": 1.0, "mean_Å": 1.75}}, "share_of_the_face_hidden_from_above": 0.42, "widest_opening_from_above_Å": 6.5, "face's_protons_left_in_the_cell": {"N–H": 5}, "energy_of_adding_the_first_eV": {"r²SCAN+rVV10": -0.82, "rev-vdW-DF2": -0.73, "optB88-vdW": -0.99, "HSE06-D3(BJ)": -0.87, "ωB97M-V": -0.89, "spread": "0.26 eV (32%)"}, "notes_on_the_results": {"doubts": ["By r²SCAN+rVV10 this form wouldn't be taken up in 100 s at 100 Pa and then stay for a second, between 100 and 300 °C, so the layer may not form.", "The layer that we call full hides 42% of the face, not counting the face's own groups, and has an opening 6.5 Å wide. Molecules in another form might fill that."]}}}, "precursor_on_a_full_layer": {"Ru(0001)": {"note": "These take the layer as given, though r²SCAN+rVV10 doesn't show it to stay at 150 or 250 or 350 °C.", "cell": "1.57 nm², with 163 atoms in the slab and its layer, 2×2 k-points and a cutoff of 510 eV", "not_searched": ["The clean face's reaction Ru(EtCp)₂ → Ru(EtCp)* + EtCp* wasn't searched here."], "whole_molecule": {"held_by": "no bond or hydrogen bond, going by distances", "shortest_distances_Å": {"its H to an inhibitor's H": 2.06}, "height_of_its_Ru_above_the_undisturbed_layer's_highest_heavy_atom_Å": 2.9, "bader_charge_of_the_bound_molecule_e": -0.01, "binding_energy_eV": {"r²SCAN+rVV10": -0.63, "rev-vdW-DF2": -0.56, "optB88-vdW": -0.82, "spread": "0.26 eV (41%)"}, "vibrations": "estimated", "desorption": {"log10_rate_constant_per_second": {"r²SCAN+rVV10": [12.0, "at once", "at once"], "rev-vdW-DF2": [12.8, "at once", "at once"], "optB88-vdW": [9.8, 11.4, 12.5], "spread": [3.0, null, null]}}}, "fastest_reaction_by_r²SCAN+rVV10_at_250_C": {"equation": "Ru(EtCp)₂ → C₁₄H₁₇Ru* + H*, by C–H scission", "doubts": ["Some of these results are doubtful; see the notes after them."], "sort": "scission of one of its C–H bonds", "lengths_at_its_top_Å": {"C–H, parting": 1.51}, "barrier_eV": {"r²SCAN+rVV10": 0.75, "rev-vdW-DF2": 0.95, "optB88-vdW": 0.91, "spread": "0.20 eV (27%)"}, "reaction_energy_eV": {"r²SCAN+rVV10": -0.47, "rev-vdW-DF2": -0.14, "optB88-vdW": -0.47, "spread": "0.33 eV (70%)"}, "vibrations": "estimated", "log10_prefactor_per_second_at_250_C": 12.6, "notes_on_the_results": {"doubts": ["By r²SCAN+rVV10 at 250 °C its H could return within a second, so its rate holds only if that H is carried off.", "The search moved inhibitors by up to 2.6 Å across the face, and the energies include that. No barrier to those moves was calculated, so the layer may block more than this shows."]}}, "log10_rate_of_the_fastest_reaction_per_site_per_second": {"r²SCAN+rVV10": [-1.5, -1.6, -1.6], "rev-vdW-DF2": [-4.8, -4.3, -3.8], "optB88-vdW": [-1.3, -1.4, -1.4], "spread": [3.5, 2.9, 2.4]}}, "fluorinated Si₃N₄": "It wasn't calculated, since this layer isn't shown to stay at any of these temperatures, by any of the methods."}, "precursor_on_a_layer_with_one_molecule_missing": {"Ru(0001)": {"note": "These take the layer as given, though r²SCAN+rVV10 doesn't show it to stay at 150 or 250 or 350 °C.", "cell": "1.57 nm², with 142 atoms in the slab and its layer, 2×2 k-points and a cutoff of 510 eV", "not_searched": ["No further reaction was searched, since in the learned potential the precursor reacts freely with the face itself."], "whole_molecule": {"held_by": "bonding of its Ru to the face's Ru, bonding of its H to the face's Ru and bonding of its C to the face's Ru", "shortest_distances_Å": {"its H to the face's Ru": 1.79, "its Ru to the face's Ru": 2.47}, "height_of_its_Ru_above_the_undisturbed_layer's_highest_heavy_atom_Å": -2.6, "bader_charge_of_the_bound_molecule_e": -0.33, "binding_energy_eV": {"r²SCAN+rVV10": -0.91, "rev-vdW-DF2": -0.58, "optB88-vdW": -0.83, "spread": "0.33 eV (36%)"}, "vibrations": "estimated", "desorption": {"log10_prefactor_per_second_at_250_C": 18.0, "log10_rate_constant_per_second": {"r²SCAN+rVV10": [6.7, 8.9, 10.3], "rev-vdW-DF2": [10.6, 12.0, 13.0], "optB88-vdW": [7.6, 9.6, 10.9], "spread": [3.9, 3.1, 2.7]}}}, "fastest_reaction_by_r²SCAN+rVV10_at_250_C": {"equation": "Ru(EtCp)₂ → C₁₄H₁₇Ru* + H*, by C–H scission", "doubts": ["Some of these results are doubtful; see the notes after them."], "sort": "scission of one of its C–H bonds", "lengths_at_its_top_Å": {"C–H, parting": 1.4}, "barrier_eV": "Its top lies below the bound state that is given.", "top_eV": {"r²SCAN+rVV10": -1.06, "rev-vdW-DF2": -0.71, "optB88-vdW": -0.91, "spread": "0.35 eV (33%)"}, "reaction_energy_eV": {"r²SCAN+rVV10": -1.36, "rev-vdW-DF2": -0.99, "optB88-vdW": -1.31, "spread": "0.37 eV (27%)"}, "vibrations": "estimated", "notes_on_the_results": {"doubts": ["By r²SCAN+rVV10 at 250 °C its H could return within a second, so its rate holds only if that H is carried off.", "Its saddle wasn't followed down to the reactants and the products."]}}, "log10_rate_of_the_fastest_reaction_per_site_per_second": {"r²SCAN+rVV10": [4.2, 4.1, 4.1], "rev-vdW-DF2": [4.2, 4.1, 4.1], "optB88-vdW": [4.2, 4.1, 4.1], "spread": [0.0, 0.0, 0.0]}}, "fluorinated Si₃N₄": "It wasn't calculated, since this layer isn't shown to stay at any of these temperatures, by any of the methods."}, "comparison": {"about": "These are calculated steps on ideal slabs, and no forecast of whether or where a film grows, even where the methods agree. A rule that we built on such steps called 22 of 50 published cases of selective deposition rightly (44%), where always saying “no selectivity” gets 25. What follows comes from the same states as the rates above. The precursor's uptake is how often an empty site gains it for at least a second. Where the bound molecule stays that long, every collision is assumed to count, less any that a calculated saddle before that state turns back. Otherwise it's the collisions times the chance of its likeliest reaction that leaves its central atom there. It has a range where a product can fall back or carry that atom off, or where the whole molecule, if it ignored its neighbours, would fill most sites but leaves within a second, as the further step that uses that state up takes a second or no time. Where r²SCAN+rVV10 has a by-product leave within that second, its calculated exit is the further step, and gives no range. By our own criterion the inhibitor stays where a lone molecule takes the layer's form within 100 s at 100 Pa, and then can't return to the gas within a second. A form that loses an H to a metal, or an acidic one to a bare metallic nitride's N or a metal's adsorbed O (whose hop to the metal is assumed), stays instead unless it's over 0.2 eV uphill in free energy, with that H adsorbed or gone as H₂ at 0.1 Pa, and always where we lack the H's energy. The layer is then taken to be complete, unless heat removes one of its molecules, or takes one over the top of a scission on a metal (other than a β hydrogen's), within a second, which may only thin it, and the precursor then has no rate. Nor has it where a form that wouldn't last crosses such a top, or loses one of two fragments other than H, sooner than it returns to the gas. Otherwise, where no form stays the surface is taken to be clean, though a few molecules may still break there, and where only another form does, whose layer wasn't calculated, the precursor has no rate. A layer is full by our own cut-off on what a further molecule gains, and a missing molecule's site is as it was before the inhibitor came. Further bonds, cross-links and reactions of a molecule's leftover ligands are left out, and only a few sorts of loss were searched. A form that has given off a by-product is assumed not to return, though on a hydroxylated oxide it might, by taking a neighbouring OH's proton.", "the_inhibitor's_fate": {"Ru(0001)": {"note": "These leave out a possible way of decomposing, which wasn't searched.", "r²SCAN+rVV10": ["thins or decomposes", "thins or decomposes", "thins or decomposes"], "rev-vdW-DF2": ["thins or decomposes", "thins or decomposes", "thins or decomposes"], "optB88-vdW": ["thins or decomposes", "thins or decomposes", "thins or decomposes"]}, "fluorinated Si₃N₄": {"r²SCAN+rVV10": ["doesn't stay", "doesn't stay", "doesn't stay"], "rev-vdW-DF2": ["doesn't stay", "doesn't stay", "doesn't stay"], "optB88-vdW": ["doesn't stay", "doesn't stay", "doesn't stay"], "HSE06-D3(BJ)": ["doesn't stay", "doesn't stay", "doesn't stay"], "ωB97M-V": ["doesn't stay", "doesn't stay", "doesn't stay"]}}, "log10_of_the_precursor's_uptake_on_Ru(0001)_over_that_on_fluorinated Si₃N₄": {"without the inhibitor": {"r²SCAN+rVV10": ["24.2 to 27.0", 22.0, 18.4], "rev-vdW-DF2": ["24.3 to 26.4", 21.3, 18.1], "optB88-vdW": ["20.5 to 23.3", 19.0, 15.9], "spread": [3.8, 3.0, 2.5]}}, "at_250_C": {"the inhibitor": "By r²SCAN+rVV10, on Ru(0001) the inhibitor thins or decomposes, and on fluorinated Si₃N₄ it doesn't stay. On Ru(0001) heat breaks up a better-held molecule of the layer in very roughly 10^-11 s (C₅H₁₄NSi* → CH₂* + C₄H₁₂NSi*, -0.7 eV), though its fragments may rejoin. What that leaves can differ from the calculated gap. On Ru(0001) H₂ removes a better-held molecule of the layer in about 10^-3 s (C₅H₁₄NSi* + H₂ → SiMe₃(NMe₂) + H*, +0.6 eV), which may only thin it, as it's crowded. What that leaves can differ from the calculated gap.", "without the inhibitor": "By r²SCAN+rVV10, on Ru(0001) the precursor binds by 3.2 eV and stays, and is assumed to be taken up at every collision, which is an upper limit, as any barrier on its way in is left out. On Ru(0001) its bound state already has a bond far longer than in the gas, and so is partly reacted. On fluorinated Si₃N₄ the precursor is taken up by reacting (N–H* + Ru(EtCp)₂ → N–Ru(EtCp)* + EtCpH), at under 10^-10 s⁻¹. Its calculated uptake is at least tenfold faster on Ru(0001) by all 3 methods."}}, "run_times": {"about": "Measured hours of all the calculations that this pair draws on, most of which other records share. A card is a GPU.", "programs": ["dft", "dft", "PET-MAD-S 1.6.0", "simple-dftd3 1.7"], "r²SCAN+rVV10": {"core_hours": 2053.87, "card_hours": 0.26}, "rev-vdW-DF2": {"core_hours": 174.09}, "optB88-vdW": {"core_hours": 171.34}, "HSE06-D3(BJ)": {"core_hours": 33.18}, "ωB97M-V": {"core_hours": 94.44}, "searches, and other runs": {"core_hours": 743.29, "card_hours": 0.29}}}